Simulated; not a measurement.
{"formula": "SrHAsO4·H2O", "space_group": "Pbca", "property": "Bader charges", "method": {"name": "r²SCAN, with Bader's analysis of the density", "program": "our DFT code", "known_error": "In our tests on over 100 crystals, our DFT code's and VASP's mean charges of an element differed by 0.01 e in the median, and by about 0.3 e at most, in perchlorates, where our DFT code's match a calculation with all the electrons."}, "notes": ["A Bader charge is not an oxidation state: in a salt it's usually smaller, and in an alloy it also counts how the atoms share the space.", "Our own script averages the atoms' charges, and gives any maximum of the density on a bond between two like atoms of a non-metal or metalloid to those atoms.", "The remaining notes are on the crystal's structure and ground state.", "The gap in r²SCAN is typically 20 to 30% too narrow, by our tests."], "values": {"mean_charges_e": {"Sr": 1.71, "H": 0.63, "As": 2.8, "O": -1.28}, "mean_basin_volumes_Å3": {"Sr": 17.2, "H": 1.6, "As": 7.9, "O": 16.4}}, "structure": {"cell": {"a": 7.465, "b": 8.442, "c": 14.212}, "sites": [["Sr", "8c", 0.1356, 0.1779, 0.0832], ["H", "8c", 0.055, 0.6681, 0.6223], ["H", "8c", 0.1025, 0.6021, 0.7222], ["H", "8c", 0.2271, 0.7523, 0.3052], ["As", "8c", 0.1443, 0.0532, 0.3872], ["O", "8c", 0.0136, 0.6591, 0.0566], ["O", "8c", 0.0749, 0.6198, 0.8421], ["O", "8c", 0.1386, 0.5982, 0.6556], ["O", "8c", 0.1716, 0.5417, 0.4535], ["O", "8c", 0.1975, 0.1612, 0.2847]], "relaxed_in": "r²SCAN", "starting_structure": "a measured one from the Crystallography Open Database"}, "ground_state": {"method": "r²SCAN", "program": "our DFT code", "energy_above_hull_meV_per_atom": 0, "magnetic_order": "none"}, "run_times": {"this_property": ["Our DFT code, r²SCAN single point with Bader charges (80 atoms, 48 k-points): 34 s on 16 vCPUs (Intel Xeon)."]}}